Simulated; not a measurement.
{"formula": "Ag2PdF4", "space_group": "I4/mmm", "property": "dielectric response", "method": {"name": "r²SCAN perturbation theory, at 0 K", "program": "dft", "known_error": "In our tests against measurements, in r²SCAN, electronic permittivities under 5, in transition metals' compounds, were typically 10% off (4 crystals), and static ones under 20 were 4% off (85, mostly measured at room temperature)."}, "notes": ["The indices and the reflectance, at normal incidence, hold well below the gap and above the vibrations, and the polarisability is by Clausius and Mossotti's relation. A single permittivity is a mean over directions, and the single index and the reflectance follow from the mean electronic permittivity. The principal indices are listed lowest first, and the birefringence is their spread.", "Tensors have x along a and y in the plane of a and b, and a Born tensor is that of the atom at its site's listed position, with a row for each direction of the field.", "The listed frequencies are harmonic, at Γ and transverse, with each degenerate set given once. Stability away from Γ wasn't calculated.", "The remaining notes are on the crystal's structure and ground state.", "r²SCAN puts Cu's and Ag's filled d levels too high, so such a compound's gap is typically 1 to 2 eV too narrow, and can close."], "caution": "The crystal's structure or ground state is in some doubt; see the notes after the results.", "structure": {"cell": {"a": 5.867, "c": 6.097}, "sites": [["Ag", "4d", 0, 0.5, 0.25], ["Pd", "2a", 0, 0, 0], ["F", "8h", 0.2377, 0.2377, 0]], "relaxed_in": "r²SCAN", "starting_structure": "a calculated one, made by putting other elements into a structure from the Materials Project or the Crystallography Open Database and relaxing it with the learned potential PET-OMat"}, "values": {"static_permittivity": 7.15, "electronic_permittivity": 3.32, "ionic_permittivity": 3.83, "refractive_index": 1.82, "principal_refractive_indices": [1.792, 1.839, 1.839], "birefringence": 0.047, "reflectance_below_the_gap": 0.085, "electronic_polarisability_Å3_per_formula_unit": 10.9, "static_permittivity_tensor": [[7.31, 0, 0], [0, 7.31, 0], [0, 0, 6.83]], "electronic_permittivity_tensor": [[3.38, 0, 0], [0, 3.38, 0], [0, 0, 3.21]], "born_charges_e": [{"site": "Ag", "mean": 1.43, "tensor": [[1.44, 0, 0], [0, 1.44, 0], [0, 0, 1.41]]}, {"site": "Pd", "mean": 1.51, "tensor": [[2.19, 0, 0], [0, 2.19, 0], [0, 0, 0.15]]}, {"site": "F", "mean": -1.09, "tensor": [[-1.27, -0.16, 0], [-0.16, -1.27, 0], [0, 0, -0.74]]}], "infrared_active_frequencies_cm-1": [95, 98, 209, 259, 503], "permittivity_that_each_adds": [1.81, 0.85, 0.36, 0.48, 0.34], "other_optical_frequencies_cm-1": [51, 83, 113, 167, 170, 253, 433, 484], "highest_polar_longitudinal_frequency_cm-1": 543}, "ground_state": {"method": "r²SCAN", "program": "dft", "energy_above_hull_meV_per_atom": 39, "magnetic_order": "none"}, "notes_on_the_results": {"notes": ["Of the 3.83 that the ions add to the mean permittivity, 1.81 comes from the vibration at 95 cm⁻¹ (kinetic energy 43% Ag, 39% Pd and 18% F), 0.85 from that at 98 cm⁻¹ (46% Pd, 44% Ag and 10% F) and 0.48 from that at 259 cm⁻¹ (93% F). The polar vibrations' mean frequency, weighted by what each adds and taken over inverse squares, is 112 cm⁻¹.", "The lowest optical vibration's kinetic energy is 92% Ag, and the highest one's 70% F and 30% Pd.", "The structure's symmetry forbids piezoelectricity.", "The remaining notes are on the crystal's structure and ground state.", "The crystal's relaxation moved far from the starting structure.", "The crystal's relaxation began in space group Cmce with 14 atoms in the primitive cell, and ended within 0.03 Å of the higher symmetry of space group I4/mmm.", "The crystal lies 39 meV per atom above another structure of this formula, one built by analogy with a form of Ag₂NiF₄, in space group P2_1/c."]}, "run_times": {"this_property": ["r²SCAN DFPT Γ-point phonons, permittivity and Born charges with their ground state (7 atoms, 192 k-points, further k-points of its own for the field's response): 45 s on 4 vCPUs (Intel Xeon Platinum 8488C)."]}}